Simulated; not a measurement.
{"formula": "KU2Se6", "space_group": "Immm", "property": "orbital make-up of the electronic states", "method": {"name": "r²SCAN+rVV10, with Löwdin's projections of the states", "program": "our DFT code", "known_error": "In our tests on 61 crystals, our DFT code and VASP agreed within 0.05 eV on a centre and 1 point on a share nine times in ten, but another choice of orbitals often changes a share by 10 to 60% of itself, and typically moves a centre by 0.1 eV, or by 0.3 for an early metal's d and 0.7 for a metal's p."}, "notes": ["Our DFT code projects the states on free atoms' orbitals, made orthogonal by Löwdin's method, and our own script averages over energy, so counts and shares are approximate.", "A shell's centre is the mean energy of the middle 80% of its filled states, over all its element's atoms, and its marks are the means around their 10% and 90% points. Its count includes its share of the bonds, so a formally empty shell has one too.", "Energies are from the Fermi level, and states are counted down to −12 eV, or −17 for K 3p, U 6d and Se 4p. A shell may have gaps between its marks, so its centre is a mean and needn't be a level. Weight in a distant band can pull a mark far out, and the centre too.", "In reality the 5f states of U are much changed by spin–orbit coupling and by correlation, which are left out, so their figures are only a rough guide.", "Densities of states are of both spins, and are converged to about 5%, except beside narrow peaks and in dips. Those at the Fermi level are averaged over about 0.1 eV, so beside a steep edge they take in its tail.", "The empty d shell of K isn't projected on, though those of Ca, Sr and Ba are. So the other atoms' figures take in part of that weight, and can read up to about a fifth higher than they would beside one of those three.", "The rest of the states lies in shells that aren't named, such as most elements' outer s, or in no orbital, as between the atoms. Most metals' empty p shells aren't projected on, so their neighbours' counts and shares take in part of that weight.", "The d shell of U is wide enough to take in part of the neighbours' states, so its weight in the filled states and at the Fermi level can be too high.", "These states are calculated without spin–orbit coupling, which would split Se 4p.", "The remaining notes are on the crystal's structure and ground state.", "A partly filled 5f shell has several states in r²SCAN, and a calculation can end in one that is up to 0.1 eV per atom above the lowest, with another gap and another ranking of the magnetic orders.", "The ground state's moments on uranium are the spins alone, without the orbital moments that spin–orbit coupling brings. The real moments on uranium, and their order, may be quite different, or they may vanish.", "r²SCAN puts the filled 5f levels of uranium too high and the empty ones too low, which can close a gap, and then makes its magnetic order unreliable.", "r²SCAN+rVV10 can give a metal moments that are too large, or that the real one lacks, and can choose the wrong order."], "caution": "The crystal's structure or ground state is in some doubt; see the notes after the results.", "structure": {"cell": {"a": 4.084, "b": 5.503, "c": 21.711}, "sites": [["K", "2a", 0, 0, 0], ["U", "4j", 0.5, 0, 0.3218], ["Se", "4i", 0, 0, 0.228], ["Se", "8l", 0, 0.2447, 0.3967]], "relaxed_in": "r²SCAN+rVV10", "starting_structure": "a measured one from the Crystallography Open Database"}, "values": {"filled_shells": {"K 3p": {"electrons_per_atom": 6.0, "centre_eV": -14.09, "lower_mark_eV": -14.4, "upper_mark_eV": -13.7}, "U 6d": {"electrons_per_atom": 2.4, "centre_eV": null, "lower_mark_eV": null, "upper_mark_eV": -1.8}, "U 5f": {"electrons_per_atom": 2.8, "centre_eV": -0.9, "lower_mark_eV": -2.5, "upper_mark_eV": -0.3}, "Se 4p": {"electrons_per_atom": 4.3, "centre_eV": -2.81, "lower_mark_eV": -4.8, "upper_mark_eV": -1.4}}, "states_at_the_fermi_level_per_eV_per_atom": 0.12, "mean_states_per_eV_per_atom_in_ranges_from_the_fermi_level": {"−1.5 to 0 eV": 0.53, "−0.3 to 0 eV": 0.35, "0 to 0.3 eV": 0.22, "0 to 1.5 eV": 0.72}, "shares_at_the_fermi_level_percent": {"Se 4p": 54, "U 5f": 38, "U 6d": 3, "the rest": 5}, "states_at_the_fermi_level_per_eV_per_atom_of_its_element": {"U 6d": 0.013, "U 5f": 0.2, "Se 4p": 0.095}}, "ground_state": {"method": "r²SCAN+rVV10", "program": "our DFT code", "energy_above_hull_meV_per_atom": 0, "magnetic_order": "ferromagnetic", "kind_of_order_is_decided_in_this_method": false}, "notes_on_the_results": {"notes": ["Part of U 6d lies far down, among the s bands, which pull its lower mark down to −12.9 eV, and can pull its centre too, which comes out at −4.51 eV, so neither is given as a value.", "Within 1.5 eV of the Fermi level the density of states, per eV and atom and averaged over about 0.1 eV, is highest (2.28) at the upper end of that range. Within 1.5 eV of the Fermi level it is lowest (0.12) at the Fermi level.", "The remaining notes are on the crystal's structure and ground state.", "The magnetic order is undecided, since the lowest states are too close to rank with confidence.", "Spin–orbit coupling takes the ground state's density of states at the Fermi level from 0.12 to 0.16 per eV per atom."]}, "run_times": {"this_property": ["Our DFT code, r²SCAN+rVV10 single point with density of states (9 atoms, 9×9×9 k-mesh, 16×16×16 k-mesh for the density of states, spin-polarised): 2.2 min on 16 vCPUs (AMD EPYC)."]}}